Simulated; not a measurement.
{"formula": "VCuAl2", "space_group": "P4/mmm", "property": "optical response and colour of a metal", "method": {"name": "r²SCAN", "program": "dft", "known_error": "In our tests on 21 metals, its reflectance near 633 nm missed the measured one by 4 percentage points in the median, but by 19 to 28 in copper, TiN and AuAl₂, and in an earlier test by 38 in VN."}, "notes": ["The spectrum is that of independent particles, without local fields or spin–orbit coupling. The free electrons' damping isn't calculated, but taken as 0.1 eV. The transitions between bands are smeared by 0.1 eV, and their lifetimes, which would smooth peaks and dips, are left out.", "A reflectance is a flat surface's at normal incidence, and the colour is that of its mirror reflection in daylight. They and ε are means over polarisations. The film is free-standing and has that mean ε, and the sunlight is AM1.5G. The sphere is far smaller than the wavelength, and a value for a range is a mean over photon energy.", "r²SCAN puts the filled d bands of Cu too high, so any transitions from them begin too low, in a true metal by some tenths of an eV. These are the figures of the magnetic order that is given, and can change much with that order. The plasma energy and colour can be far off if the moments are false.", "The lowest plasmon is taken as the first energy at which ε₁ rises through zero with an ε₂ under 2, or under 5 if that zero is sharp. The strongest peak of energy loss can lie far higher. Over 8 eV ε₁ often grazes zero, so the plasmon can be many eV wide, and another zero could have counted. Its energy hasn't been tested against measurement.", "The remaining notes are on the crystal's structure and ground state.", "r²SCAN can give a metal moments that are too large, or that the real one lacks, and can choose the wrong order."], "values": {"unscreened_plasma_energy_of_free_electrons_eV": 3.49, "least_unscreened_plasma_energy_over_polarisations_eV": 3.1, "polarisation_of_plasmon_and_onset": "along c", "lowest_plasmon_eV": 17.77, "interband_onset_eV": null, "reflectance_percent": {"450 nm": 48, "550 nm": 47, "633 nm": 48, "650 nm": 48}, "permittivity_at_633_nm": {"ε1": 6.6, "ε2": 18}, "interband_ε2": {"0.5 eV": 27, "0.75 eV": 46, "1 eV": 30, "1.25 eV": 19, "1.5 eV": 17, "2 eV": 18, "3 eV": 14, "5 eV": 12}, "colour_CIELAB": {"L*": 74, "a*": 2, "b*": -1, "C*": 2}, "sunlight_absorbed_by_an_opaque_piece_percent": 49, "daylight_through_a_10_nm_film_percent": 26, "width_of_hyperbolic_range_eV": 0.0, "absorption_of_a_small_sphere_in_water_um2_per_um3": {"400 to 700 nm": 13, "700 to 1350 nm": 5.9}, "mean_interband_ε2_from_800_to_2500_nm": 29}, "structure": {"cell": {"a": 3.95, "c": 3.492}, "sites": [["V", "1a", 0, 0, 0], ["Cu", "1c", 0.5, 0.5, 0], ["Al", "2e", 0, 0.5, 0.5]], "relaxed_in": "r²SCAN", "starting_structure": "a calculated one from the Alexandria database"}, "ground_state": {"method": "r²SCAN", "program": "dft", "energy_above_hull_meV_per_atom": 0, "magnetic_order": "antiferromagnetic"}, "notes_on_the_results": {"notes": ["The free electrons' plasma energy is 3.49 eV (3.1 across c and 4.2 along c). The plasmon is given for light polarised along c, where the crystal conducts best. That polarisation's ε₁ first rises through zero at 0.58 eV, but with an ε₂ of 47 that is too damped to count as a plasmon. The lowest zero that is sharp, or has little loss, is the plasmon at 17.77 eV.", "Up to 8 eV, the mean ε₂ of the transitions between bands has a local peak of 49 at 0.8 eV. For light polarised along c, the ε₂ of the transitions between bands is already over 1 at 0.3 eV, the lowest energy that is looked at, so no onset is given. A clear window, in which it stays under 1 just above the plasmon, is looked for only where the plasmon lies under 5 eV.", "The absorption of a small sphere of it in water has no strong, clear peak between 0.5 and 5 eV, but rises to 39 μm² per μm³ by 5 eV. The sphere's plasmon needs ε₁ near −3.5 and a small ε₂.", "From 3.98 eV to 5.40 eV, ε₁ is negative for one polarisation and positive for another, and that is the widest of several such stretches. But to count as hyperbolic it has to be larger in size than ε₂ in both, and no such range is 0.05 eV wide. Within that stretch it comes nearest at 4.65 eV, where ε is 3.2 + 11i across c and −3.6 + 13i along c."]}, "run_times": {"this_property": ["r²SCAN single point with independent-particle optics (8 atoms, 784 k-points, 45 empty bands, spin-polarised): 31 min on 4 vCPUs (AMD EPYC)."]}}